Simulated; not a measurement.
{"formula": "Sr2ZnPtO6", "space_group": "R-3", "property": "dielectric response", "method": {"name": "PBEsol+U (U = 2.5 eV on Pt) perturbation theory, at 0 K", "program": "dft", "known_error": "In our tests of PBEsol on magnetic insulators, nearly all with a U, the electronic permittivity was typically 17% above the measured one (17 crystals, whose mean errors ran from 5 to 40%), and the static one typically 15% off, mostly too high, and at worst by about 43% (19, many measured at room temperature), but no tested crystal had a moment on a 4d or 5d metal."}, "notes": ["HSE06, or a U, can also open a gap in a crystal that is really a metal, and an insulator's response then doesn't apply to it.", "The remaining notes are on the crystal's structure and ground state.", "Without a U, r²SCAN can turn an insulating oxide or halide with moments into a metal.", "The magnetic orders were compared without spin–orbit coupling, which is strong on Pt, and can change which is lowest.", "r²SCAN can give a metal moments that are too large, or that the real one lacks, and can choose the wrong order."], "caution": "Some of these results are doubtful; see the notes after them.", "values": {"static_permittivity": null, "electronic_permittivity": null, "ionic_permittivity": null, "refractive_index": null, "principal_refractive_indices": null, "birefringence": null, "reflectance_below_the_gap": null, "electronic_polarisability_Å3_per_formula_unit": null, "static_permittivity_tensor": null, "electronic_permittivity_tensor": null, "born_charges_e": null, "infrared_active_frequencies_cm-1": null, "permittivity_that_each_adds": null, "other_optical_frequencies_cm-1": null, "highest_polar_longitudinal_frequency_cm-1": null}, "structure": {"cell": {"a": 5.643, "c": 13.498}, "sites": [["Sr", "6c", 0, 0, 0.2498], ["Zn", "3a", 0, 0, 0], ["Pt", "3b", 0, 0, 0.5], ["O", "18f", 0.0101, 0.4522, 0.2488]], "relaxed_in": "r²SCAN", "starting_structure": "a calculated one from the Open Quantum Materials Database"}, "ground_state": {"method": "r²SCAN", "program": "dft", "energy_above_hull_meV_per_atom": 34, "magnetic_order": "ferromagnetic"}, "notes_on_the_results": {"notes": ["No permittivity is given. In r²SCAN the gap is under 0.3 eV, so the crystal was relaxed again in PBEsol+U, with a U of 2.5 eV on Pt. These results are for that crystal, and the structure that is given is the one from which it began. The new cell is 1.1% smaller. In PBEsol+U the crystal has no gap, so it screens a steady field completely.", "The crystal has no gap in r²SCAN, and a separate run found one of 0.60 eV in HSE06. That gap is without spin–orbit coupling, which could narrow or close it.", "The remaining notes are on the crystal's structure and ground state.", "By the formula's charges, its Pt has four 5d electrons, and in an octahedron spin–orbit coupling usually leaves such an ion with no moment (J = 0). So the real crystal may well have no moments on Pt, and no order of them. In our tests K₂OsBr₆ and Ba₂YIrO₆ kept their moments even with the coupling, though both are really non-magnetic (Warzanowski et al., doi:10.1103/PhysRevB.108.125120, 2023; and Hammerath et al., arXiv:1707.06027, 2017)."]}, "run_times": {"this_property": ["PBEsol+U single point, 8 runs (10 atoms, spin-polarised): from 5 s to 11 s (both of those: 4×4×4 k-mesh) on 4 vCPUs (AMD EPYC), summing to 58 s.", "PBEsol+U single point (10 atoms, 9×9×9 k-mesh, spin-polarised): 13 s on 16 vCPUs (Intel Xeon).", "PBEsol+U search for the lowest filling of the orbitals, 2 runs (10 atoms, 3×3×3 k-mesh, spin-polarised, light settings): 3 to 19 s each on 4 vCPUs (AMD EPYC).", "PBEsol+U relaxation (10 atoms, 7×7×7 k-mesh, spin-polarised, 5 steps): 12 s on 16 vCPUs (AMD EPYC).", "PBEsol+U single point with band energies, 2 runs (10 atoms, 9×9×9 k-mesh, spin-polarised): 8 s (bands at 7 k-points) and 26 s (bands at 294 k-points) on 16 vCPUs.", "Together these used 21 vCPU-minutes."]}}